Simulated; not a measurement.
{"layers_of": "NH", "formula": "HN", "series": "Only the coverage changes.", "face": "ZrSi₂(021)", "about": "Part of a network of reactions for the thermal atomic layer deposition of ZrSi2 on itself. The slab was cut from the crystal at rev-vdW-DF2's lattice (a = 3.698, b = 14.789, c = 3.674 Å), and is 8.9 Å thick, with its lowest 56% of atoms held and Si outermost. In rev-vdW-DF2 it had the lowest surface energy, by only 2.8%, of 36 endings of 9 low-index faces that aren't polar, each in its smallest cell, at chemical potentials midway between those of the film's equilibria with its two neighbouring solids. In rev-vdW-DF2's tests of this slab with Cl, CO and an adatom, a finer k-mesh than the energies' moved an energy of adsorption by up to 0.02 eV (1.3%), a wider cell (where the site was the same) by 0.03 eV (2.3%), and more held layers by 0.10 eV (7.1%), where the percentages are of those energies' mean size. By rev-vdW-DF2's static energies this ending would take up more Si even at the film's Si-poor limit, so a lone fragment here binds to a face that would probably be partly covered.", "method": "Plane-wave PAW DFT in our DFT code. rev-vdW-DF2 made the structures and vibrations, from starts that learned potentials proposed, and r²SCAN+rVV10, optB88-vdW and RPBE are single points on those structures. optB88-vdW is close kin to rev-vdW-DF2, so their agreement shows little. RPBE has no dispersion, so it binds large fragments too weakly, to the slab and to each other. A star marks what is adsorbed. Energies are electronic, with no zero-point energy unless they say so. PET-MAD ran with D3 dispersion. The slab is Zr18Si36, with its lowest 30 atoms held, in a cell of 0.92 nm² by 25 Å, with a dipole correction. Its k-mesh is 2×2 shifted for structures and 3×3 for energies, which are extrapolated from a Gaussian smearing of 0.2 eV. Each energy had a search for lower electronic states. rev-vdW-DF2's also tested for a magnet, and the other methods have spin only where it found one. Each layer is the lowest that was found with every copy whole and touching the slab, and with no atom of the slab over about 1.8 Å from its site. It has to repeat with the cell, so an order that doesn't fit is missed. Copies may not come within bonding distance, of about 1.25 single bonds, except by metal, Si or B atoms, or as bare P. Nothing here tests a layer against breaking up, or against a compound of the film.", "known_errors": ["Against 9 binding energies of H, O and small molecules on Ru, Rh and Ir, derived from measurements, the mean absolute error was 0.33 eV (29% of the mean size) in rev-vdW-DF2, 0.49 (43%) in r²SCAN+rVV10, 0.33 (29%) in optB88-vdW and 0.29 (25%) in RPBE. In rev-vdW-DF2, all of them were too strong. RPBE's error is mostly that of NH₃ and two alkanes, which it binds too weakly or not at all. In rev-vdW-DF2, 7 differences between them of over 0.2 eV (0.61 on average) were 25% off, and 100% had the right sign. So rev-vdW-DF2 missed our pass mark (0.2 eV and 25%, with differences under 50% off and 85% right in sign). Trends between faces are barely tested. No measured case had a halogen, a precursor or a large ligand, or was on Mo or a compound.", "Against the 7 densest layers seen in vacuum on Ru and Rh, the mean absolute error was 0.10 of a layer (17% of the mean size) in rev-vdW-DF2, 0.14 (23%) in r²SCAN+rVV10, 0.10 (17%) in optB88-vdW and 0.08 (14%) in RPBE. Ours end where one more molecule binds by under 30 kT, partly at assumed temperatures, and Cl's and Br's were 56% and 31% too dense in rev-vdW-DF2, though slow sticking may limit the measured ones. Against 2 measured falls of binding with coverage on Ru, the mean absolute error was 0.18 eV (41% of the mean size) in rev-vdW-DF2, 0.15 (34%) in r²SCAN+rVV10, 0.18 (40%) in optB88-vdW and 0.07 (16%) in RPBE. So rev-vdW-DF2 met our pass mark (20% in the layers, and 0.2 eV and 50% in the falls). No measured case was of a large ligand, or on Mo or a compound.", "For 42 random fragments and faces, a search twice as long from another seed differed by 0.010 eV a copy on average over 216 counts (4% of their mean change with coverage), and 0.24 at worst, where no atom of the slab had moved by over 0.8 Å. Where one had, it was 0.037 eV a copy on average over 69 counts (11% of their mean change with coverage), and 0.23 at worst.", "In 54 random cases with no spin in the narrower cells, VASP's r²SCAN+rVV10 gave the changes in a copy's mean energy with coverage within 0.011 eV of this program's on average (2.4% of their mean size), and 0.05 eV at worst."], "search": "At each count the learned potential PET-MAD began 80 to 112 relaxations, of ordered and random arrangements and of changes to the lowest. Another learned potential also ranked the lowest, with short anneals. DFT relaxed up to 4 of each count, and a lower one may exist.", "reaction": "NH3(g) → NH* + H2(g)", "how_to_read": "A further copy's energy is the mean for those added since the row before. Structures have z from the clean slab's highest atom. Distances between copies leave out H. Only the last listed copy vibrates, with everything else still, and it needn't be a typical one.", "clean_face_in_rev-vdW-DF2": {"sides_Å": [[9.95, 0.0], [-3.76, 9.21]], "repeats_of_its_smallest_cell": 3, "work_function_eV": 4.95, "highest_atoms_Å": "Si 7.22 1.83 -2.34; Si -0.66 4.90 -2.34; Si 1.40 7.97 -2.34; Si 4.32 6.01 -1.93; Si -3.57 9.08 -1.93; Si 2.26 2.94 -1.93; Zr 6.62 4.46 -1.29; Zr -1.27 7.53 -1.29; Zr 4.56 1.40 -1.29; Zr -0.40 2.49 -1.06; Zr 1.67 5.56 -1.06; Zr 3.73 8.63 -1.06; Si 3.88 4.08 -0.41; Si 5.93 7.15 -0.41; Si 1.81 1.01 -0.41; Si 7.02 1.96 0.00; Si -0.86 5.03 0.00; Si 1.20 8.10 0.00"}, "layers": [{"copies": 1, "per_nm²": 1.1, "each_further_copy_eV": {"rev-vdW-DF2": -1.02, "r²SCAN+rVV10": -0.97, "optB88-vdW": -1.09, "RPBE": -0.49, "range": "0.60 eV, 67% of their mean size (0.12 eV without RPBE)", "signs": "agree"}, "in_rev-vdW-DF2": {"copies_by_their_bonds": {"N to 1 Si and 2 Zr": 1}, "bonds_to_the_slab_Å": {"N–Si": "1.77", "N–Zr": "2.29"}, "mean_bader_charge_e": -1.33, "work_function_eV": 4.65, "largest_move_of_a_slab_atom_Å": 0.27, "the_last_copy's_wavenumbers_cm-1": "339 365 603 643 804 3415", "structure_Å": "N 2.44 7.27 0.40; H 2.75 7.06 1.36"}}, {"copies": 4, "per_nm²": 4.4, "each_further_copy_eV": {"rev-vdW-DF2": -0.73, "r²SCAN+rVV10": -0.7, "optB88-vdW": -0.82, "RPBE": -0.24, "range": "0.58 eV, 93% of their mean size (0.12 eV without RPBE)", "signs": "agree"}, "mean_of_all_copies_eV": {"rev-vdW-DF2": -0.8, "r²SCAN+rVV10": -0.77, "optB88-vdW": -0.89, "RPBE": -0.3}, "in_rev-vdW-DF2": {"copies_by_their_bonds": {"N to 1 Si and 2 Zr": 3, "N to 2 Si and 1 Zr": 1}, "bonds_to_the_slab_Å": {"N–Si": "1.76 to 1.86", "N–Zr": "2.32 to 2.41"}, "to_the_nearest_other_copy_Å": "2.92 to 3.78", "mean_bader_charge_e": -1.39, "work_function_eV": 3.94, "largest_move_of_a_slab_atom_Å": 0.48, "the_last_copy_is_bonded": "N to 1 Si and 2 Zr", "the_last_copy's_wavenumbers_cm-1": "316 361 611 672 830 3373", "structure_Å": "N 8.22 1.26 0.42; H 8.58 1.05 1.36; N 7.29 4.01 0.75; H 6.60 4.47 1.36; N 2.43 7.28 0.45; H 2.69 7.10 1.42; N 0.24 4.19 0.42; H 0.57 3.94 1.36"}}, {"copies": 6, "per_nm²": 6.6, "each_further_copy_eV": {"rev-vdW-DF2": -0.53, "r²SCAN+rVV10": -0.62, "optB88-vdW": -0.6, "RPBE": -0.11, "range": "0.51 eV, 110% of their mean size (0.09 eV without RPBE)", "signs": "agree"}, "mean_of_all_copies_eV": {"rev-vdW-DF2": -0.71, "r²SCAN+rVV10": -0.72, "optB88-vdW": -0.79, "RPBE": -0.24}, "in_rev-vdW-DF2": {"copies_by_their_bonds": {"N to 1 Si and 2 Zr": 2, "N to 2 Si and 1 Zr": 2, "N to 1 Si and 1 Zr": 2}, "bonds_to_the_slab_Å": {"N–Si": "1.71 to 1.88", "N–Zr": "2.17 to 2.47"}, "to_the_nearest_other_copy_Å": "2.85 to 3.00", "mean_bader_charge_e": -1.39, "work_function_eV": 3.84, "largest_move_of_a_slab_atom_Å": 0.77, "the_last_copy_is_bonded": "N to 1 Si and 1 Zr", "the_last_copy's_wavenumbers_cm-1": "181 424 460 671 891 3324", "structure_Å": "N 8.02 1.14 0.43; H 8.43 0.93 1.35; N 2.18 7.58 0.52; H 2.56 7.42 1.46; N 5.18 1.20 0.84; H 4.50 1.70 1.43; N -0.77 8.59 0.74; H -1.13 8.15 1.60; N 2.92 4.68 0.69; H 3.35 5.14 1.50; N 0.99 1.66 0.64; H 1.39 2.42 1.22"}}, {"copies": 8, "per_nm²": 8.7, "mean_of_all_copies_eV": {"rev-vdW-DF2": -0.62, "r²SCAN+rVV10": -0.63, "optB88-vdW": -0.71, "RPBE": -0.15}, "in_rev-vdW-DF2": {"copies_by_their_bonds": {"N to 1 Si and 2 Zr": 3, "N to 2 Si and 1 Zr": 3, "N to 1 Si and 1 Zr": 2}, "bonds_to_the_slab_Å": {"N–Si": "1.70 to 1.86", "N–Zr": "2.19 to 2.57"}, "to_the_nearest_other_copy_Å": "2.82 to 3.06", "mean_bader_charge_e": -1.41, "work_function_eV": 3.44, "largest_move_of_a_slab_atom_Å": 0.9, "the_last_copy_is_bonded": "N to 1 Si and 1 Zr", "the_last_copy's_wavenumbers_cm-1": "182 393 468 685 864 3356", "structure_Å": "N 7.46 2.87 0.52; H 7.67 3.21 1.46; N 2.24 7.27 0.39; H 2.73 7.10 1.28; N 5.05 0.78 0.92; H 4.42 1.29 1.54; N 0.15 4.60 0.54; H 0.54 4.41 1.47; N -0.55 7.50 0.96; H -1.23 8.00 1.54; N 7.20 5.67 0.73; H 6.82 5.36 1.63; N 0.76 1.60 0.70; H 1.17 2.07 1.51; N 5.15 7.81 0.63; H 5.51 8.58 1.21"}}, {"copies": 10, "per_nm²": 10.9, "mean_of_all_copies_eV": {"rev-vdW-DF2": -0.58, "r²SCAN+rVV10": -0.59, "optB88-vdW": -0.66, "RPBE": -0.1}, "in_rev-vdW-DF2": {"copies_by_their_bonds": {"N to 2 Si and 1 Zr": 4, "N to 1 Si and 2 Zr": 3, "N to 1 Si and 1 Zr": 3}, "bonds_to_the_slab_Å": {"N–Si": "1.69 to 1.85", "N–Zr": "2.23 to 2.56"}, "to_the_nearest_other_copy_Å": "2.78 to 2.99", "mean_bader_charge_e": -1.42, "work_function_eV": 3.32, "largest_move_of_a_slab_atom_Å": 0.87, "the_last_copy_is_bonded": "N to 2 Si and 1 Zr", "the_last_copy's_wavenumbers_cm-1": "310 497 616 695 968 3314", "structure_Å": "N 2.29 7.34 0.42; H 2.72 7.19 1.34; N -0.53 7.45 0.93; H -1.20 7.94 1.53; N 7.24 5.71 0.74; H 6.90 5.40 1.66; N 4.91 0.71 0.94; H 4.21 1.14 1.56; N 7.87 1.32 0.55; H 8.25 1.08 1.47; N 0.05 4.47 0.55; H 0.52 4.30 1.45; N 2.95 4.51 0.70; H 3.28 5.08 1.49; N 0.89 1.55 0.75; H 1.38 2.19 1.38; N 5.14 7.77 0.68; H 5.53 8.48 1.32; N 5.68 3.40 0.76; H 5.88 3.83 1.67"}}, {"copies": 12, "per_nm²": 13.1, "mean_of_all_copies_eV": {"rev-vdW-DF2": -0.48, "r²SCAN+rVV10": -0.51, "optB88-vdW": -0.57, "RPBE": 0.02}, "in_rev-vdW-DF2": {"copies_by_their_bonds": {"N to 1 Si and 2 Zr": 4, "N to 2 Si and 1 Zr": 3, "N to 1 Si and 1 Zr": 2, "N to 2 Si": 2, "N to 2 Si and 2 Zr": 1}, "bonds_to_the_slab_Å": {"N–Si": "1.69 to 1.90", "N–Zr": "2.21 to 2.69"}, "to_the_nearest_other_copy_Å": "2.69 to 2.88", "mean_bader_charge_e": -1.45, "work_function_eV": 3.05, "largest_move_of_a_slab_atom_Å": 1.25, "the_last_copy_is_bonded": "N to 2 Si and 1 Zr", "the_last_copy's_wavenumbers_cm-1": "324 468 596 639 942 3333", "structure_Å": "N -0.43 8.77 1.06; H -0.73 8.36 1.95; N 0.07 4.32 0.47; H 0.43 4.06 1.39; N 7.20 3.70 0.95; H 6.51 4.17 1.55; N 2.16 7.66 0.50; H 2.55 7.28 1.37; N 1.06 0.33 -0.44; H 0.45 -0.08 0.30; N 5.13 7.67 0.65; H 4.89 7.52 1.63; N 2.75 5.08 0.95; H 3.61 5.65 0.98; N 5.84 1.16 1.72; H 6.11 1.06 2.70; N 2.26 2.32 1.13; H 2.23 2.37 2.15; N 8.39 1.21 0.39; H 8.76 0.80 1.25; N 4.73 3.29 -0.03; H 5.01 3.07 0.94; N 7.80 6.46 0.68; H 8.01 6.91 1.58"}}, {"copies": 14, "per_nm²": 15.3, "mean_of_all_copies_eV": {"rev-vdW-DF2": -0.37, "r²SCAN+rVV10": -0.4, "optB88-vdW": -0.46, "RPBE": 0.13}, "in_rev-vdW-DF2": {"copies_by_their_bonds": {"N to 1 Si and 2 Zr": 5, "N to 1 Si and 1 Zr": 3, "N to 2 Si": 2, "N to 2 Si and 1 Zr": 2, "N to 1 Si": 1, "N to 2 Si and 2 Zr": 1}, "bonds_to_the_slab_Å": {"N–Si": "1.66 to 1.98", "N–Zr": "2.12 to 2.65"}, "to_the_nearest_other_copy_Å": "2.59 to 2.81", "mean_bader_charge_e": -1.4, "work_function_eV": 4.49, "largest_move_of_a_slab_atom_Å": 1.75, "the_last_copy_is_bonded": "N to 2 Si and 1 Zr", "the_last_copy's_wavenumbers_cm-1": "373 548 590 686 1082 3356", "structure_Å": "N 7.18 6.23 0.08; H 7.19 6.31 1.11; N 4.83 3.33 -0.08; H 5.22 2.83 0.74; N 0.02 3.23 0.84; H -0.28 2.76 1.74; N 8.32 2.20 3.05; H 8.39 1.45 3.74; N 5.79 1.15 1.84; H 5.23 1.39 2.67; N -0.20 5.99 0.39; H 0.04 6.42 1.29; N 8.13 1.13 0.37; H 8.70 0.44 0.91; N 2.74 5.09 0.88; H 2.18 5.10 1.74; N 4.96 7.79 0.65; H 4.58 7.21 1.41; N -0.42 8.72 0.99; H -0.75 8.36 1.90; N 2.65 2.27 1.34; H 1.81 2.48 1.88; N 1.08 0.39 -0.38; H 0.53 -0.04 0.39; N 2.18 7.72 0.50; H 2.69 7.38 1.31; N 7.31 3.74 1.04; H 6.70 4.31 1.63"}}, {"copies": 15, "per_nm²": 16.4, "mean_of_all_copies_eV": {"rev-vdW-DF2": -0.3, "r²SCAN+rVV10": -0.34, "optB88-vdW": -0.39, "RPBE": 0.22}, "in_rev-vdW-DF2": {"copies_by_their_bonds": {"N to 1 Si and 2 Zr": 5, "N to 2 Si and 1 Zr": 4, "N to 1 Si and 1 Zr": 3, "N to 2 Si and 2 Zr": 1, "N to 1 Si": 1, "N to 2 Si": 1}, "bonds_to_the_slab_Å": {"N–Si": "1.65 to 1.99", "N–Zr": "2.14 to 2.68"}, "to_the_nearest_other_copy_Å": "2.53 to 2.70", "mean_bader_charge_e": -1.41, "work_function_eV": 3.94, "largest_move_of_a_slab_atom_Å": 1.18, "the_last_copy_is_bonded": "N to 2 Si", "the_last_copy's_wavenumbers_cm-1": "326 460 562 701 894 3460", "structure_Å": "N 0.15 4.37 0.50; H 0.52 4.03 1.39; N -1.78 8.58 0.54; H -1.21 8.43 1.42; N 4.42 5.19 -0.72; H 4.59 5.87 0.05; N 3.42 1.76 0.56; H 3.82 1.30 1.40; N 2.84 4.42 1.10; H 2.35 3.88 1.82; N 0.42 8.36 2.52; H 0.77 8.72 3.40; N 2.76 7.16 0.79; H 3.27 6.60 1.47; N 7.96 1.23 0.66; H 8.76 1.08 1.29; N 5.53 0.21 0.18; H 5.69 0.92 0.90; N 0.61 1.74 0.91; H 0.90 2.31 1.71; N 0.26 6.98 0.21; H -0.33 6.62 0.97; N -2.69 5.99 0.64; H -3.24 5.81 1.50; N 5.24 7.84 0.71; H 5.03 7.69 1.70; N 5.56 3.32 0.78; H 5.55 3.98 1.58; N 7.85 3.78 2.08; H 8.50 3.45 2.79"}}, {"copies": 16, "per_nm²": 17.5, "mean_of_all_copies_eV": {"rev-vdW-DF2": -0.21, "r²SCAN+rVV10": -0.24, "optB88-vdW": -0.31, "RPBE": 0.31}, "in_rev-vdW-DF2": {"copies_by_their_bonds": {"N to 1 Si and 2 Zr": 5, "N to 2 Si and 1 Zr": 4, "N to 1 Si": 3, "N to 1 Si and 1 Zr": 3, "N to 2 Si": 1}, "bonds_to_the_slab_Å": {"N–Si": "1.63 to 1.90", "N–Zr": "2.08 to 2.54"}, "to_the_nearest_other_copy_Å": "2.56 to 2.80", "mean_bader_charge_e": -1.39, "work_function_eV": 5.17, "largest_move_of_a_slab_atom_Å": 1.61, "the_last_copy_is_bonded": "N to 1 Si", "the_last_copy's_wavenumbers_cm-1": "167 223 426 622 834 3500", "structure_Å": "N -0.16 6.11 0.49; H 0.04 6.82 1.23; N 0.82 0.57 -0.37; H 0.43 -0.07 0.34; N 2.92 2.32 1.07; H 3.00 2.12 2.07; N 5.46 1.19 0.55; H 4.76 1.84 0.95; N 2.11 7.70 0.47; H 2.67 7.30 1.23; N 7.06 6.20 -0.03; H 7.42 5.94 0.95; N -1.75 5.21 2.47; H -2.20 4.48 3.05; N 0.12 3.26 1.10; H 1.11 3.09 1.33; N 2.40 5.07 1.04; H 2.72 5.56 1.88; N 8.18 0.88 0.65; H 8.79 0.53 1.39; N 4.75 7.52 0.80; H 4.97 7.79 1.76; N 6.61 2.65 2.70; H 6.11 2.10 3.40; N 5.03 4.44 0.51; H 5.51 4.06 1.37; N 7.50 3.31 0.23; H 7.59 4.04 0.99; N -0.63 8.78 0.56; H -1.14 8.51 1.43; N 0.71 8.74 2.85; H 1.36 8.62 3.62"}}, {"copies": 17, "per_nm²": 18.6, "mean_of_all_copies_eV": {"rev-vdW-DF2": -0.13, "r²SCAN+rVV10": -0.16, "optB88-vdW": -0.23, "RPBE": 0.38}, "in_rev-vdW-DF2": {"copies_by_their_bonds": {"N to 2 Si and 1 Zr": 4, "N to 1 Si and 2 Zr": 4, "N to 1 Si": 4, "N to 1 Si and 1 Zr": 3, "N to 2 Si and 2 Zr": 1, "H to 1 Zr; N to 2 Si and 2 Zr": 1}, "bonds_to_the_slab_Å": {"H–Zr": "2.30", "N–Si": "1.63 to 1.88", "N–Zr": "2.09 to 2.75"}, "to_the_nearest_other_copy_Å": "2.52 to 2.71", "mean_bader_charge_e": -1.37, "work_function_eV": 5.59, "largest_move_of_a_slab_atom_Å": 1.53, "the_last_copy_is_bonded": "N to 1 Si and 1 Zr", "the_last_copy's_wavenumbers_cm-1": "325 430 548 737 843 3411", "structure_Å": "N 5.79 1.10 0.63; H 5.28 1.73 1.28; N 3.22 2.05 0.70; H 3.66 1.98 1.65; N 7.05 6.19 -0.04; H 7.42 6.00 0.97; N 6.85 2.20 2.80; H 7.44 2.64 3.51; N 4.78 7.50 0.83; H 5.39 7.91 1.56; N 2.17 7.53 0.47; H 2.80 7.13 1.17; N -1.58 5.35 2.42; H -2.07 4.93 3.21; N 0.26 3.21 0.91; H 1.20 3.34 1.28; N 8.55 0.90 0.50; H 9.39 0.70 1.19; N 1.15 8.72 3.01; H 1.90 9.03 3.63; N -0.23 5.92 0.31; H 0.08 6.44 1.15; N 0.90 0.44 1.99; H 0.99 0.71 2.97; N -2.61 9.22 -0.59; H -3.33 8.76 0.02; N -0.43 8.58 0.83; H -0.76 7.99 1.63; N 5.07 4.35 0.43; H 5.38 4.06 1.39; N 7.75 3.46 0.40; H 7.01 4.01 0.85; N 2.47 4.87 0.88; H 2.78 5.28 1.77"}}], "denser_layers": "With 18 copies PET-MAD's relaxations left no such layer: two copies came within bonding distance (56 starts); one of the slab's atoms left its site (8 starts). DFT didn't try that count. So the last row is where the search ended, and a real layer may saturate before or after it.", "lower_structures": ["In rev-vdW-DF2, with 16 in the cell, a start in which one of the slab's atoms left its site ended 0.59 eV a cell lower, so that layer is at best metastable.", "In rev-vdW-DF2, with 17 in the cell, a start in which two copies came within bonding distance ended 4.41 eV a cell lower, so that layer is at best metastable."], "whether_the_methods_agree_on_further_copies": {"margin_eV": 0.05, "on_each_member's_sign": {"agree": 3, "disagree": 0}, "on_each_pair's_order": {"agree": 3, "disagree": 0}}, "doubts": ["Some of these results are doubtful; see the notes after them."], "notes_on_the_results": {"doubts": ["With 8, 10, 12, 14, 15, 16, 17 in the cell, atoms of the slab move by up to 1.8 Å, which the listed structures don't show. So those energies include a lifting of atoms or a rebuilding of the face, which wasn't searched for itself. They can lie several eV a cell above the lowest, so no further copy's energy is listed between such a row and the next."]}, "run_times": ["a search for a fragment's layers with the learned potential PET-MAD (90 atoms): 3,384 s on 16 vCPUs (AMD EPYC).", "anneals by molecular dynamics, and relaxations with a learned potential, and not DFT, 10 runs (56 to 88 atoms): 80 to 123 s each on one shared H100.", "relaxations with a learned potential, and not DFT, 10 runs (56 to 88 atoms): 1 to 3 s each on one shared H100.", "rev-vdW-DF2 relaxation of a slab in our DFT code, 39 runs (54 to 88 atoms): 18 to 314 s each on 16 vCPUs (AMD EPYC, Intel Xeon).", "rev-vdW-DF2 single point on a slab in our DFT code, with a search for lower electronic states, 12 runs (54 to 88 atoms): 11 to 437 s each on 16 vCPUs (AMD EPYC, Intel Xeon).", "r²SCAN+rVV10 single point on a slab in our DFT code, with a search for lower electronic states, 11 runs (54 to 88 atoms): 57 to 221 s each on 16 vCPUs (AMD EPYC, Intel Xeon).", "optB88-vdW single point on a slab in our DFT code, with a search for lower electronic states, 11 runs (54 to 88 atoms): 22 to 133 s each on 16 vCPUs (AMD EPYC, Intel Xeon).", "RPBE single point on a slab in our DFT code, with a search for lower electronic states, 11 runs (54 to 88 atoms): 16 to 49 s each on 16 vCPUs (AMD EPYC, Intel Xeon).", "rev-vdW-DF2 force constants of an adsorbate by finite differences in our DFT code, 10 runs (56 to 88 atoms): 81 to 491 s each on 16 vCPUs (AMD EPYC, Intel Xeon)."]}